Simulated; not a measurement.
{"formula": "NiVSe4", "space_group": "Cm", "property": "relaxed structure and formation energy", "method": {"name": "r²SCAN+rVV10", "program": "dft", "known_error": "On layered crystals in our tests, it missed measured formation enthalpies by 0.08 eV per atom and volumes by 1.9% on average. Its competing phases and elements may have used any of our builds. Put on one zero, their energies agreed within 0.13 meV per atom in nine of ten, but about one magnetic run in fifty ended in another state."}, "notes": ["The hull is built from a list of measured and predicted phases of these elements, in the same method. Most of those were relaxed by a learned potential and then loosely by DFT, which in a few left the potential's cell as it was.", "In our tests the cohesive energies of 22 transition metals missed by 0.4 eV per atom on average, and a compound carries its elements' errors in proportion.", "The states at the Fermi level are averaged over about 0.1 eV.", "A label such as Se1 counts that element's sites, in the structure's order.", "The formation energy is relative to ferromagnetic fcc Ni, bcc V and trigonal Se.", "Our list of phases has no other structure of this formula, so none was compared.", "Without a U, r²SCAN+rVV10 can turn an insulating sulfide or selenide with moments into a metal, as r²SCAN did GaV₄S₈ in our tests, though most such metals had no gap in HSE06 either.", "r²SCAN+rVV10 can give a metal moments that are too large, or that the real one lacks, and can choose the wrong order."], "caution": "Some of these results are doubtful; see the notes after them.", "values": {"formation_energy_eV_per_atom": -0.539, "energy_above_hull_meV_per_atom": 62, "cohesive_energy_eV_per_atom": 3.98, "band_gap_eV": 0.0, "states_at_fermi_level_per_eV_per_atom": 0.39, "unenhanced_sommerfeld_coefficient_mJ_per_K2_per_mol_of_atoms": 0.91, "density_g_per_cm3": 5.95, "volume_Å3_per_atom": 19.78, "magnetic_order": "ferromagnetic", "kind_of_order_is_decided_in_this_method": false, "net_moment_μB_per_formula_unit": 1.29, "dimensions_of_bonding": 2, "is_polar": true, "nearest_neighbours_Å": {"Ni–Se": 2.39, "V–Se": 2.46}, "neighbours": {"Ni": "6 Se at 2.39 to 2.45 Å [NiSe₆ octahedron]", "V": "6 Se (3 at 2.46, 2 at 2.49 and 1 at 2.53 Å) [VSe₆ octahedron, angles 83 to 93°]", "Se1": "1 Ni at 2.41 Å and 2 V at 2.49 Å", "Se2": "2 Ni at 2.39 Å and 1 V at 2.53 Å", "Se3": "2 Ni at 2.40 Å and 1 V at 2.46 Å", "Se4": "1 Ni at 2.45 Å and 2 V at 2.46 Å"}, "shortest_distances_of_other_pairs_Å": {"Ni–V": 3.39, "Ni–Ni": 3.44, "V–V": 3.44}, "lowest_mixture_of_other_formulas": [{"formula": "NiSe2", "space_group": "Pa-3", "share_of_atoms": 0.5, "formation_energy_eV_per_atom": -0.346, "structure_is_from": "the Materials Project"}, {"formula": "V5Se8", "space_group": "C2/m", "share_of_atoms": 0.374, "formation_energy_eV_per_atom": -0.987, "structure_is_from": "the Materials Project"}, {"formula": "V2Se9", "space_group": "C2/c", "share_of_atoms": 0.126, "formation_energy_eV_per_atom": -0.471, "structure_is_from": "the Materials Project"}], "energy_above_that_mixture_meV_per_atom": 62}, "structure": {"cell": {"a": 12.825, "b": 3.441, "c": 6.088, "beta": 117.91}, "sites": [["Ni", "2a", 0, 0, 0], ["V", "2a", 0.4947, 0, 0.5156], ["Se", "2a", 0.1163, 0, 0.4455], ["Se", "2a", 0.3822, 0, 0.0459], ["Se", "2a", 0.6232, 0, 0.9681], ["Se", "2a", 0.8665, 0, 0.5528]], "relaxed_in": "r²SCAN+rVV10", "before_relaxation": {"source": "a calculated one from the Alexandria database", "space_group": "Cm", "cell": {"a": 13.045, "b": 3.416, "c": 5.885, "beta": 112.73}, "sites": [["Ni", "2a", 0, 0, 0], ["V", "2a", 0.4929, 0, 0.5867], ["Se", "2a", 0.0991, 0, 0.4486], ["Se", "2a", 0.3954, 0, 0.1128], ["Se", "2a", 0.6345, 0, 0.9794], ["Se", "2a", 0.8574, 0, 0.5862]]}}, "notes_on_the_results": {"notes": ["DFT reaches this structure both by itself and after a learned potential has taken the relaxation's first steps. No distortion of lower symmetry was looked for, except any that an order of spins or orbitals brings, so the crystal may be unstable against one.", "Another state ties with parallel spins, which are shown by convention.", "The crystal's relaxation moved far from the starting structure.", "Through its 6 Se, Ni shares edges with 2 Ni and 4 V. Through its 6 Se, V shares edges with 4 Ni and 2 V.", "The strongest bonds, judged by their lengths, form layers, and the shortest contact between those is Se–Se at 3.42 Å.", "The magnetic order is undecided, since the lowest states are too close to rank with confidence."]}, "run_times": {"relaxation_and_ground_state": ["The learned potential PET-OMat, first guess at the structure, which DFT may not use (6 atoms): 9 s on 4 vCPUs (AMD EPYC).", "r²SCAN+rVV10 single point, 3 runs (6 atoms): from 12 s (288 k-points, light settings) to 18 s (80 k-points, spin-polarised) on 4 vCPUs (AMD EPYC), summing to 46 s.", "r²SCAN+rVV10 single point, 19 runs (spin-polarised, light settings): from 9 s (6 atoms, 288 k-points) to 20 s (12 atoms, 144 k-points) on 16 vCPUs (AMD EPYC), summing to 4.5 min.", "r²SCAN+rVV10 relaxation, 10 runs (spin-polarised): from 10 s (6 atoms, 135 k-points, 2 steps) to 1.7 min (12 atoms, 216 k-points, 12 steps) on 16 vCPUs (AMD EPYC), summing to 8.2 min.", "r²SCAN+rVV10 single point with band energies (6 atoms, 784 k-points, bands at 483 k-points, spin-polarised): 52 s on 16 vCPUs (AMD EPYC).", "Together these used 3.7 vCPU-hours."]}}